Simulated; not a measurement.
{"step": "cyclo[CH(SiCl)CHCHCHCH]* → (Cp)* + SiCl*", "abbreviations": {"Cp": "cyclopentadienyl, C5H5"}, "face": "CoSi₂(111)", "about": "Part of a network of reactions for the thermal atomic layer deposition of CoSi2 on itself. The slab was cut from the crystal at rev-vdW-DF2's lattice (a = 5.349 Å), and is 10.7 Å thick, with its lowest 50% of atoms held and Si outermost. In rev-vdW-DF2 it had the lowest surface energy of 18 endings of 9 low-index faces that aren't polar, each in its smallest cell, at chemical potentials midway between those of the film's equilibria with its two neighbouring solids. In rev-vdW-DF2's tests of this slab with Cl, CO and an adatom, a finer k-mesh than the energies' moved an energy of adsorption by up to 0.02 eV (1.6%), a wider cell (where the site was the same) by 0.01 eV (1.2%), and more held layers by 0.09 eV (7.5%), where the percentages are of those energies' mean size.", "method": "Plane-wave PAW DFT in our DFT code. rev-vdW-DF2 made the structures and vibrations, from starts that learned potentials proposed, and r²SCAN+rVV10, optB88-vdW and RPBE are single points on those structures. optB88-vdW is close kin to rev-vdW-DF2, so their agreement shows little, and RPBE has no dispersion, so it binds large fragments too weakly. A star marks what is adsorbed. Each fragment is alone in its cell on a clean face, where a film that grows is crowded and rough. Energies are electronic, with no zero-point energy unless they say so. The slab is Co36Si72, with its lowest 54 atoms held, in a cell of 1.12 nm² by 27.5 Å, with a dipole correction. Its k-mesh is 2×2 shifted for structures and 3×3 shifted for energies, which are extrapolated from a Gaussian smearing of 0.2 eV. Each energy had a search for lower electronic states. rev-vdW-DF2's also tested for a magnet, and the other methods have spin only where it found one. Wavenumbers are with the slab held still, so by the reduced mass the stretch of a bond to one of its atoms is too low, by up to about half where that atom is much the lighter. Reactants and products are each at their lowest found, and apart, from runs that aren't among those timed here. Atoms count as bonded within 1.22 times the sum of their covalent radii plus 0.1 Å, and hollows of different stacking aren't told apart.", "search": "The learned potential PET-MAD began 18 scans and 40 guesses with the bonds half made, and refined the lowest, which it also tried at 24 other places. Another learned potential climbed from 32 copies of the lowest tops. DFT tried 4 of the lowest paths, and a lower one may exist. Moves between sites and conformers are taken to be faster than the step. One calculator jumped between all these structures, which is the likely cause of any warning on its trajectory's energy.", "known_errors": ["Against 15 barriers of small molecules on Ru, Rh, Ir and NiAl, derived from measurements (three are those of functionals that match molecular beams, one of them RPBE), the mean absolute error was 0.41 eV (46% of the mean size) in rev-vdW-DF2, 0.50 (55%) in r²SCAN+rVV10, 0.35 (39%) in optB88-vdW and 0.16 (18%) in RPBE. On average rev-vdW-DF2 put the 7 from the gas 0.56 eV (77%) too low, the 5 splittings on the surface 0.29 eV (31%) too low and the 3 recombinations 0.28 eV (22%) too high. In rev-vdW-DF2, 29 differences between them of over 0.2 eV (0.87 on average) were 58% off, and 86% had the right sign. So rev-vdW-DF2 missed our pass mark (0.2 eV and 25%, with differences under 50% off and 85% right in sign). RPBE met it. Trends between faces are barely tested. No measured case had a halogen, a precursor or a large ligand, or was on Mo or a silicide.", "A random 162 steps were searched again on PET-MAD alone, about three times as hard and from another seed. In rev-vdW-DF2 its top was over 0.1 eV lower (about 14% of a typical barrier) in 24, and that much higher in 11. Only 10 of the lower ones were converged saddles that lead to the products, and those were at most 0.5 eV lower.", "As a test of the program alone, VASP made r²SCAN+rVV10 single points on the same structures for 1099 steps of smaller fragments without spin. Its barriers differed from our DFT code's by a mean 0.004 eV (0.6% of their mean size), and by at most 0.03."], "outcome": "The top is a saddle that was converged on DFT's forces, with a negative curvature along its mode. DFT relaxations from its two sides gave the structures before and after it. Those could stop at 0.05 eV/Å, so either may be a shelf and no true minimum.", "top_above_the_reactants_eV": {"rev-vdW-DF2": 0.89, "r²SCAN+rVV10": 0.81, "optB88-vdW": 1.0, "RPBE": 0.88, "range": "0.19 eV, 21% of their mean size (0.19 eV without RPBE)"}, "reaction_energy_eV": {"rev-vdW-DF2": 0.01, "r²SCAN+rVV10": -0.32, "optB88-vdW": 0.23, "RPBE": -0.24, "range": "0.55 eV, 275% of their mean size (0.55 eV without RPBE)", "signs": "differ"}, "rates": {"about": "By transition-state theory, at kT/h over the highest in free energy of the top and the two sides, with no tunnelling, diffusion or count of equivalent paths. Where two fragments meet, a constant is per site, and is to be multiplied by both coverages. The adsorbate's atoms vibrate harmonically on a rigid slab, with imaginary modes and those under 50 cm⁻¹ raised to that, which understates the entropy of what is loosely bound.", "°C": [200, 300, 400], "forward": {"rev-vdW-DF2_zero_point_change_to_the_top_eV": -0.03, "rev-vdW-DF2_prefactor_over_the_top_at_300_°C_per_s": "2.6e+13", "log10_rate_constant_per_s": {"rev-vdW-DF2": [4.2, 5.9, 7.1], "r²SCAN+rVV10": [5.1, 6.6, 7.7], "optB88-vdW": [3.0, 4.9, 6.2], "RPBE": [4.3, 5.9, 7.1], "range": [2.1, 1.7, 1.5], "range_without_RPBE": [2.1, 1.7, 1.5]}}, "backward": {"rev-vdW-DF2_zero_point_change_to_the_top_eV": -0.01, "rev-vdW-DF2_prefactor_over_the_top_at_300_°C_per_s": "4.5e+12", "log10_rate_constant_per_s": {"rev-vdW-DF2": [3.4, 5.0, 6.2], "r²SCAN+rVV10": [0.7, 2.8, 4.3], "optB88-vdW": [4.6, 6.0, 7.0], "RPBE": [0.8, 2.9, 4.3], "range": [3.9, 3.2, 2.7], "range_without_RPBE": [3.9, 3.2, 2.7]}}}, "in_rev-vdW-DF2": {"apart": {"cyclo[CH(SiCl)CHCHCHCH]*": "Si to 1 Co and 2 Si; C to 1 Si (×2)", "(Cp)*": "C to 1 Si; C to 1 Co and 1 Si (×2)", "SiCl*": "Si to 3 Co and 4 Si"}, "along_the_path": {"before": {"eV_against_the_top_on_the_structures_mesh": -0.77, "parting_Si2–C3_Å": 1.95, "bonded": "Si to 1 Co and 2 Si; C to 1 Co and 1 Si (×2)"}, "top": {"eV_against_the_top_on_the_structures_mesh": 0.0, "parting_Si2–C3_Å": 3.02, "bonded": "Si to 1 Co and 2 Si; C to 1 Si; C to 1 Co and 1 Si (×2)"}, "after": {"eV_against_the_top_on_the_structures_mesh": -0.78, "parting_Si2–C3_Å": 4.31, "bonded": "Si to 3 Co and 4 Si; C to 1 Si; C to 1 Co; C to 1 Co and 1 Si"}}, "at_the_top": {"bonds_to_the_slab_Å": {"Si2–Co(s)": [2.15], "Si2–Si(s)": [2.34, 2.55], "C7–Si(s)": [1.99], "C9–Co(s)": [2.11], "C9–Si(s)": [2.37], "C11–Co(s)": [2.29], "C11–Si(s)": [2.42]}, "own_bonds_Å": {"Cl1–Si2": 2.08, "C3–C5": 1.37, "C5–C7": 1.46, "C7–C9": 1.5, "C3–C11": 1.46, "C9–C11": 1.46}, "bader_charge_e": -0.6, "bader_charges_e": {"Cl1": -0.72, "Si2": 0.8, "C3": -0.08, "C5": -0.03, "C7": -0.49, "C9": -0.18, "C11": -0.2}, "work_function_eV": {"clean": 5.15, "with_it": 4.44}, "d_band_centre_of_the_bonded_atoms_when_clean_eV": -1.26, "largest_move_of_a_slab_atom_Å": 0.31, "wavenumbers_cm-1": "93i 49 72 100 124 141 195 209 230 249 341 549 563 604 742 762 800 818 851 881 910 939 972 1017 1042 1080 1226 1228 1290 1339 1474 3013 3033 3046 3111 3137", "structure_Å": "Cl1 0.00 0.00 3.38; Si2 -0.55 0.25 1.39; C3 -3.31 -0.06 2.56; H4 -2.51 -0.63 3.03; C5 -3.51 1.30 2.65; H6 -2.83 2.01 3.12; C7 -4.78 1.67 2.03; H8 -5.40 2.41 2.54; C9 -5.39 0.38 1.59; H10 -6.46 0.23 1.75; C11 -4.41 -0.67 1.82; H12 -4.72 -1.71 2.00; Co(s) -1.11 -0.29 -0.62; Si(s) 0.92 -1.33 0.03; Si(s) -1.02 2.14 0.10; Si(s) -4.78 2.12 0.10; Co(s) -4.87 -0.20 -0.38; Si(s) -2.97 -1.38 -0.01"}}, "run_times": ["a search for a fragment's poses with the learned potential PET-MAD (120 atoms): 1,137 s on 16 vCPUs (AMD EPYC).", "a search for a step's saddles with the learned potential PET-MAD (120 atoms): 2,277 s on 16 vCPUs (AMD EPYC).", "rev-vdW-DF2 search for a saddle and its ends in our DFT code, with the learned potential PET-MAD choosing the steps, 2 runs (120 atoms): 545 to 1,341 s each on 16 vCPUs (AMD EPYC).", "rev-vdW-DF2 relaxation of a slab in our DFT code (108 atoms): 32 s on 16 vCPUs (AMD EPYC).", "rev-vdW-DF2 single point on a slab in our DFT code, with a search for lower electronic states, 3 runs (108 to 120 atoms): 19 to 308 s each on 16 vCPUs (AMD EPYC).", "r²SCAN+rVV10 single point on a slab in our DFT code, with a search for lower electronic states, 2 runs (108 to 120 atoms): 115 to 188 s each on 16 vCPUs (AMD EPYC).", "optB88-vdW single point on a slab in our DFT code, with a search for lower electronic states, 2 runs (108 to 120 atoms): 45 to 106 s each on 16 vCPUs (AMD EPYC).", "RPBE single point on a slab in our DFT code, with a search for lower electronic states, 2 runs (108 to 120 atoms): 34 to 60 s each on 16 vCPUs (AMD EPYC).", "searches for saddles and their ends with a learned potential, and not DFT (120 atoms): 21 s on one shared H100.", "rev-vdW-DF2 force constants of an adsorbate by finite differences in our DFT code, 2 runs (120 atoms): 618 to 621 s each on 16 vCPUs (AMD EPYC)."]}